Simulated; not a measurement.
{"formula": "Ga3AlO6", "space_group": "P-1", "property": "point defect", "of": {"defect": "F on O's site", "site": ["O", "2i", 0.2335, 0.3286, 0.3884]}, "method": {"name": "HSE06 supercell at one k-point, with the atoms held where r²SCAN left them after a search in PBEsol, and corrected for its size", "program": "VASP 6.6.1, with our DFT code for the band gap and the permittivities, and pydefect 0.10.1 for the correction", "known_error": "Twenty donors' levels were 0.13 eV from measured ones on average, but the eight deeper than 0.1 eV were 0.3 off and the worst 1.2."}, "notes": ["Only the nearest neighbours are listed, so longer bonds may be left out.", "The remaining notes are on the crystal's structure and ground state.", "The gap in r²SCAN is typically 20 to 30% too narrow, by our tests."], "caution": "Some of these results are doubtful; see the notes after them.", "values": {"host_band_gap_eV": 4.63, "stable_charges": [1, 0], "further_charges_may_be_stable": true, "transition_levels": [{"charges": "+1/0", "above_valence_band_eV": 4.59, "below_conduction_band_eV": 0.04, "kind": "shallow donor"}]}, "structure": {"cell": {"a": 6.001, "b": 6.244, "c": 6.498, "alpha": 71.31, "beta": 62.51, "gamma": 76.06}, "sites": [["Ga", "2i", 0.0764, 0.3186, 0.1892], ["Ga", "2i", 0.1054, 0.1787, 0.7049], ["Ga", "2i", 0.401, 0.8149, 0.2957], ["Al", "2i", 0.4206, 0.6808, 0.8207], ["O", "2i", 0.0618, 0.6551, 0.0613], ["O", "2i", 0.1294, 0.9929, 0.248], ["O", "2i", 0.2335, 0.3286, 0.3884], ["O", "2i", 0.2851, 0.6709, 0.6145], ["O", "2i", 0.3706, 0.998, 0.7633], ["O", "2i", 0.4497, 0.352, 0.9365]], "relaxed_in": "r²SCAN", "starting_structure": "an ordered model of a disordered alloy, made by putting other elements into a structure from the Materials Project or the Crystallography Open Database and relaxing it with the learned potential PET-OMat"}, "ground_state": {"method": "r²SCAN", "program": "our DFT code", "energy_above_hull_meV_per_atom": 3, "magnetic_order": "none"}, "notes_on_the_results": {"notes": ["Charges from +1 to −1 were calculated, in a supercell of 100 atoms whose images lie 10.4 Å apart. There, at one mean-value k-point, away from Γ, VASP relaxed eleven defect structures with PBEsol, and then, with r²SCAN, the best at each charge that the defect held. A relaxation stops, often at its first step in the second functional, once it is predicted to gain under 4 meV more in the first or 8 meV in the second, and that gain is counted. One that runs out of steps may have up to 50 meV left. The size correction (after Kumagai and Oba) uses a static permittivity of 9.2 to 11.9 by axis. Of three sites it is on the one that is lowest at a charge of +1, by 0.31 and 0.37 eV in PBEsol. Its other charges were started only there, and on another site its levels may differ. Of the six sites that O has, only three were calculated.", "VASP then ran HSE06 on three of the defect's structures and on the perfect cell, with the atoms held. Those are the states that were stable in r²SCAN or might become so, and the hybrid hasn't tested any other charge. The valence-band top is the perfect cell's highest level, moved by r²SCAN's step from its k-point to the true top, and the gap of 4.6 eV is HSE06's by our DFT code.", "As the Fermi level rises through the gap, the defect's charge goes from +1 to 0. (+1/0) is shallow: no deeper state of its electron was found, and a hydrogen-like model with a calculated band mass of 0.31 free-electron masses binds it by roughly 0.039 eV. No negative state was found to be stable in the gap (but no starting structure put a second electron into the first one's distortion).", "Counting from the valence-band top, the study from r²SCAN's energies, in the same gap, has (+1/0) at 4.57 eV. That study's energy at a charge of 0 isn't plain r²SCAN's, whose self-interaction tends to spread a carrier. The trapped electron's energy is taken from its orbital, as calculated in the same structure without that carrier. Not all of that study's levels are settled.", "At a charge of +1, it has 2 Ga at 1.96 to 2.19 Å and 1 Al at 2.04 Å, where O had 2 Ga at 1.83 to 1.94 Å and 1 Al at 1.88 Å.", "At a charge of −1 the extra electrons spread widely from each of the search's usual starting structures that settled in PBEsol, whose conduction band lies too low. So four distorted starting structures were relaxed again at a k-point where that band lies 1.01 eV higher. The lowest structure that kept those electrons localised was relaxed in r²SCAN at the usual k-point, and kept them there too.", "A shallow level's depth isn't the hybrid's own, since the model takes its mass and permittivity from the study in r²SCAN. HSE06 often makes so wide a gap too narrow, by a few tenths of an eV or, in the widest, by over 2 eV, so levels may lie further from one edge or both than is given, and one just inside the true gap may be missed."]}, "run_times": {"this_property": ["Our DFT code, r²SCAN single point (20 atoms, 48 k-points): 13 s on 4 vCPUs (AMD EPYC).", "Our DFT code, HSE06 single point with band energies (20 atoms, 3×3×3 k-mesh, bands at 2 k-points): 47 s on 16 vCPUs (AMD EPYC).", "Our DFT code, r²SCAN single point with band energies (20 atoms, 100 k-points, bands at 4 k-points): 10 s on 16 vCPUs (AMD EPYC).", "Our DFT code, r²SCAN DFPT Γ-point phonons, permittivity and Born charges with their ground state (20 atoms, 48 k-points, further k-points of its own for the field's response): 53 s on 16 vCPUs (AMD EPYC).", "pydefect, finite-size charge corrections, 17 runs: 2 to 6 s each on 4 vCPUs, summing to 48 s.", "Its runs, timed or not, include those on the perfect crystal, and the semilocal search for the defect's structures."]}}